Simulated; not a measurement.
{"formula": "Pr6Pd13Cd4", "space_group": "Im-3m", "property": "electric field gradients and quadrupole couplings", "method": {"name": "r²SCAN", "program": "our DFT code", "known_error": "In our tests on 74 crystals, 83 quadrupole couplings of various elements lay typically 10% from the measured ones, and within 25% four times in five, though small ones can be far off."}, "notes": ["The gradients are for atoms at rest. Vzz is the tensor's principal value of largest size. A coupling is the size of eQVzz/h, for the isotope's tabulated quadrupole moment Q (Stone, IAEA, INDC(NDS)-0833, 2021). A site's number counts its element's sites in the structure's order.", "In our tests on five metals of lanthanides with 4f in the core, each relaxed in both codes, our DFT code's and VASP's gradients at atoms other than the lanthanide and Pt differed by up to a quarter, and small ones and their asymmetries by more.", "Any hyperfine field from the 4f moments of Pr is left out.", "The remaining notes are on the crystal's structure and ground state.", "Pr is calculated as trivalent, with its 4f electrons held in the core, so their moment and levels are left out. Its PAW file is pslibrary's, regenerated with an added f projector that was set by agreement with VASP."], "caution": "Some of these results are doubtful; see the notes after them.", "values": {"sites": {"Pr": {"Vzz_1e21_V_per_m2": null}, "Pd1": {"Vzz_1e21_V_per_m2": 0.0}, "Pd2": {"Vzz_1e21_V_per_m2": -11.3, "asymmetry": 0.9, "Vzz_axis": "along ⟨110⟩", "isotope": "105Pd", "quadrupole_coupling_size_MHz": 181, "highest_NQR_line_MHz": 48.7}, "Cd": {"Vzz_1e21_V_per_m2": 14.3, "asymmetry": 0.0}}}, "structure": {"cell": {"a": 9.835}, "sites": [["Pr", "12e", 0.3026, 0, 0], ["Pd", "2a", 0, 0, 0], ["Pd", "24h", 0, 0.3396, 0.3396], ["Cd", "8c", 0.25, 0.25, 0.25]], "relaxed_in": "r²SCAN", "starting_structure": "a calculated one from the Materials Project"}, "ground_state": {"method": "r²SCAN", "program": "our DFT code", "energy_above_hull_meV_per_atom": 0, "magnetic_order_without_4f_moments": "none"}, "notes_on_the_results": {"notes": ["In 10²¹ V/m², Vzz comes out as +2.37 (asymmetry 0.00) at Pr. That isn't given as a value, since the 4f electrons are frozen as a round shell, which leaves out their own gradient.", "By Löwdin's projections, Pd2's d orbitals hold 9.41 electrons, and dxy + dx²−y² − (dxz + dyz)/2 − dz² is +0.02, with z along the axis of Vzz. These counts move charge from anions to cations, so they compare only between sites with like neighbours, and to about 0.03 electron. A positive imbalance makes Vzz more positive, but uneven p orbitals, which aren't counted, often outweigh it.", "The gradient at Pd2 is what is left of large parts that cancel. In our repeats of gradients over 0.3 × 10²¹ V/m² that passed our other checks, our DFT code's and VASP's sizes differed by over a quarter at 3 of 36 sites of Pd and 12 of 55 of Pt.", "At Cd, a coarser mesh of k-points may change the gradient by up to a quarter, or by 0.04 × 10²¹ V/m² where it is small.", "Where the asymmetry is near 1, Vzz's sign and axis say little."]}, "run_times": {"this_property": ["Our DFT code, r²SCAN single point with electric field gradients (23 atoms, 8×8×8 k-mesh): 23 s on 16 vCPUs (Intel Xeon).", "Our DFT code, r²SCAN single point with electric field gradients (23 atoms, 6×6×6 k-mesh): 22 s on 4 vCPUs (AMD EPYC).", "Our DFT code, r²SCAN single point (23 atoms, 6×6×6 k-mesh): 42 s on 4 vCPUs (AMD EPYC).", "Together these used 10 vCPU-minutes."]}}